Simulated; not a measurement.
{"formula": "Zr2GeN", "space_group": "P6_3/mmc", "property": "relaxed structure and formation energy", "method": {"name": "r²SCAN", "program": "dft", "known_error": "On compounds other than oxides and halides in our tests, it missed measured formation enthalpies by 0.06 eV per atom and volumes by 1.6% on average. Its competing phases and elements may have used any of our builds. Put on one zero, their energies agreed within 0.13 meV per atom in nine of ten, but about one magnetic run in fifty ended in another state."}, "notes": ["A learned potential took the relaxation's first steps, and DFT finished it. No distortion of lower symmetry was looked for, except any that an order of spins or orbitals brings, so the crystal may be unstable against one.", "The hull is built from a list of measured and predicted phases of these elements, in the same method. Most of those were relaxed by a learned potential and then loosely by DFT, which in a few left the potential's cell as it was.", "In our tests the cohesive energies of 22 transition metals missed by 0.4 eV per atom on average, and a compound carries its elements' errors in proportion.", "The states at the Fermi level are averaged over about 0.1 eV.", "The formation energy is relative to ω-Zr (lower in r²SCAN than its usual form), diamond Ge and N₂ molecules.", "Our list of phases has no other structure of this formula, so none was compared."], "values": {"formation_energy_eV_per_atom": -1.276, "energy_above_hull_meV_per_atom": 138, "cohesive_energy_eV_per_atom": 6.29, "band_gap_eV": 0.0, "states_at_fermi_level_per_eV_per_atom": 0.39, "unenhanced_sommerfeld_coefficient_mJ_per_K2_per_mol_of_atoms": 0.92, "density_g_per_cm3": 7.04, "volume_Å3_per_atom": 15.86, "magnetic_order": "none", "dimensions_of_bonding": 3, "is_polar": false, "nearest_neighbours_Å": {"Zr–N": 2.28, "Zr–Ge": 2.85}, "neighbours": {"Zr": "3 N at 2.28 Å, 3 Ge at 2.85 Å and 9 Zr (3 at 3.15 and 6 at 3.29 Å)", "Ge": "6 Zr at 2.85 Å [distorted trigonal prism]", "N": "6 Zr at 2.28 Å [NZr₆ octahedron]"}, "shortest_distances_of_other_pairs_Å": {"Ge–Ge": 3.29}, "lowest_mixture_of_other_formulas": [{"formula": "ZrGe", "space_group": "Pnma", "share_of_atoms": 0.5, "formation_energy_eV_per_atom": -0.875, "structure_is_from": "the Materials Project"}, {"formula": "ZrN", "space_group": "P6_3/mmc", "share_of_atoms": 0.5, "formation_energy_eV_per_atom": -1.953, "structure_is_from": "our own calculations"}], "energy_above_that_mixture_meV_per_atom": 138}, "structure": {"cell": {"a": 3.29, "c": 13.536}, "sites": [["Zr", "4f", "1/3", "2/3", 0.5929], ["Ge", "2c", "1/3", "2/3", 0.25], ["N", "2a", 0, 0, 0]], "relaxed_in": "r²SCAN", "before_relaxation": {"source": "a calculated one from the Alexandria database", "space_group": "P6_3/mmc", "cell": {"a": 3.298, "c": 13.654}, "sites": [["Zr", "4f", "1/3", "2/3", 0.5933], ["Ge", "2c", "1/3", "2/3", 0.25], ["N", "2a", 0, 0, 0]]}}, "notes_on_the_results": {"notes": ["Through its 3 N, Zr shares edges with 3 Zr, and corners with 9 Zr (Zr–N–Zr 92 to 180°). That count leaves out Ge.", "The ZrN in the mixture lies 16 meV per atom below a measured form, which is in space group Fm-3m (COD 1538058).", "No lower state came from starting with parallel spins."]}, "run_times": {"relaxation_and_ground_state": ["The learned potential PET-MAD, first guess at the structure, which DFT may not use (8 atoms): 15 s on 4 vCPUs (AMD EPYC).", "r²SCAN single point, 5 runs (8 atoms): from 6 s (363 k-points, light settings) to 13 s (900 k-points) on 4 vCPUs (AMD EPYC), summing to 48 s.", "r²SCAN relaxation, 2 runs (8 atoms): 12 s (900 k-points, 5 steps) and 15 s (363 k-points, 6 steps) on 4 vCPUs.", "r²SCAN single point with band energies (8 atoms, 432 k-points, bands at 150 k-points): 18 s on 4 vCPUs (AMD EPYC).", "Together these used 7.2 vCPU-minutes."]}}